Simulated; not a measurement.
{"formula": "SrMgPd2Zn2", "space_group": "P-3m1", "property": "plasma frequency and Fermi velocity", "method": {"name": "r²SCAN", "program": "The DFT code and BoltzTraP2 26.3.1", "known_error": "In our tests on 28 metals, its plasma frequencies missed the measured ones by 13% in the median and were mostly too high, most of all in the magnets Fe and FeSn, at 1.7 and 2.6 times the measured."}, "notes": ["BoltzTraP2 interpolated the bands from 523 irreducible k-points. The sums over the Fermi surface are at 300 K, without spin–orbit coupling. The plasma frequency is Drude's, unscreened. All electrons are taken to have one mean free path λ, which isn't calculated. Correlations that make electrons heavier are left out."], "structure": {"cell": {"a": 4.398, "c": 7.226}, "sites": [["Sr", "1a", 0, 0, 0], ["Mg", "1b", 0, 0, 0.5], ["Pd", "2d", "1/3", "2/3", 0.3231], ["Zn", "2d", "1/3", "2/3", 0.6874]], "relaxed_in": "r²SCAN", "starting_structure": "a calculated one from the Alexandria database"}, "values": {"plasma_frequency_eV": 5.64, "rms_fermi_velocity_1e5_m_per_s": 7.93, "resistivity_times_mean_free_path_1e-16_ohm_m2": 13.0, "lowest_plasma_frequency_eV": 4.05, "highest_plasma_frequency_eV": 6.28, "resistivity_times_mean_free_path_along_best_axis_1e-16_ohm_m2": 10.8, "resistivity_times_mean_free_path_along_worst_axis_1e-16_ohm_m2": 22.3}, "ground_state": {"method": "r²SCAN", "program": "dft", "energy_above_hull_meV_per_atom": 17, "magnetic_order": "none"}, "notes_on_the_results": {"notes": ["The plasma frequency is 6.28 eV in the ab plane and 4.05 along c, with a root mean square of 5.64. On their own k-mesh, these sums have 0.39 states per eV and atom at the Fermi level.", "The resistivity times λ is 10.8 × 10⁻¹⁶ Ω m² in the ab plane and 22.3 along c, with a harmonic mean of 13.0."]}, "run_times": {"this_property": ["r²SCAN single point with band energies, 2 runs (6 atoms, 450 k-points): 14 s (bands at 82 k-points) and 18 s (bands at 211 k-points) on 4 vCPUs (AMD EPYC).", "r²SCAN single point with band energies, 3 runs (6 atoms, 450 k-points): from 11 s to 11 s (both of those: bands at 320 k-points) on 16 vCPUs (AMD EPYC), summing to 33 s.", "BoltzTraP2, band interpolation and Boltzmann transport, 3 runs (6 atoms, 4 bands): from 7 s (82 irreducible k-points) to 9 s (523 irreducible k-points) on 4 vCPUs (AMD EPYC), summing to 25 s.", "Together these used 13 vCPU-minutes."]}}